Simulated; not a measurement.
{"material": "VRh on c-BN(110)", "family": "contacts to nitride semiconductors", "design": {"semiconductor": "c-BN", "face": "(110)", "contact": "VRh"}, "name": "VRh on c-BN(110)", "semiconductor": "c-BN", "semiconductor_face": "(110)", "contact": "VRh", "contact_structure": "relaxed from COD 1523175", "contact_space_group": "P4/mmm", "spin": "none, so any magnetic order is left out", "terminating_element": null, "segregated_element": null, "method": "Periodic cells of alternating semiconductor and contact, each with two interfaces and its own orientation of the contact, which takes the strain. The learned potential PET-MAD chose each cell's endings and arrangement. Our DFT code then relaxed all but the semiconductor's middle in r²SCAN (PAW, 480 eV). A barrier joins r²SCAN's Fermi level to the bulk's HSE06 band edges through the electrostatic potential in that middle, with spin–orbit coupling in the valence edge. It and the interface energy are means of the cell's two interfaces. The interface energy is against the bulk semiconductor and the strained contact, whose strain energy is the learned potential's, at the chemical potentials given, which are in the middle of any range that is left free, and against the pure element for any added atoms. That with no reservoir has each cell at the potentials that favour it least, of those that the two crystals allow. A relaxation has settled once its forces are under 0.12 eV/Å and the next step promises under 0.03 eV, or once they are under 0.35 eV/Å and two steps have gained under 0.03 eV.", "check_against_measurements": {"summary": "This method failed its comparison with measurements on such contacts. Against published electron barriers of 13 contacts on GaN and AlN, it was 1.16 eV off (root mean square), though studies of n-type and p-type layers differ by more than that among themselves. Within one study, the difference between two contacts was 1.00 eV off, which is worse than the 0.42 eV of predicting none. AlGaN₂, BN, most compounds and interface energies are unchecked. That comparison came before the search was made to favour stoichiometric faces, and a rerun of most of its cases was still worse than predicting none. The calculated gaps of GaN and AlN are 3.15 and 5.61 eV, against a measured 3.43 (Liu et al., MRS Proceedings) and 6.02 (Physical Review B 82, 075208, 2010). So these values are this method's, and aren't known to be a real contact's.", "properties": {}}, "notes": ["every interface is clean and at 0 K; the search lets the outer 3 to 4 Å of each crystal mix, which for a reactive metal can take up most or all of the contact, as that may be only 11 Å thick", "the search is short and can miss the lowest arrangement, and the barriers have no image lowering or band bending", "the k-mesh is shifted to leave out the zone's centre, so states at a band's very edge aren't sampled; a negative barrier means that the Fermi level lies in the band, and its size is rough", "VASP supplied the band edges' small steps from the k-mesh to the true extrema, and the spin–orbit shift", "in choosing the cells, any more or less N than a stoichiometric face has was priced at whichever end of the semiconductor's range of chemical potentials favours it least"], "electron_barrier_eV": 3.03, "hole_barrier_eV": 2.75, "hse06_band_gap_eV": 5.78, "interface_energy_J_per_m2": 3.29, "interface_energy_with_no_reservoir_J_per_m2": 3.51, "values_are": "means over the cells", "cells_without_a_result": 0, "barrier_standard_error_eV": 0.16, "barrier_standard_error_is": "from the 0.27 eV by which such a contact's cells usually scatter", "chemical_potentials_against_the_elements_eV": {"B": -1.32, "N": -1.32, "V": -0.4, "Rh": -0.4}, "cells": [{"contact_face": "(110)", "contact_strains_percent": [-0.3, -0.4], "area_angstrom2": 55.4, "formula": "B96N96Rh28V28", "electron_barrier_eV": 3.1, "hole_barrier_eV": 2.68, "interface_energy_J_per_m2": 3.56, "k_mesh": [4, 4, 1], "largest_force_eV_per_angstrom": 0.348, "relaxation_settled": true, "thickest_mixed_layer_angstrom": 0.0, "contact_atoms": 56, "contact_atoms_over_3.6_angstrom_from_the_semiconductors": 40, "structure_from_the_learned_potential": {"lattice_angstrom": [[0.0, 7.227, 0.0], [-7.665, 0.0, 0.0], [-3.84, 1.822, 34.947]], "species": ["Rh", "V", "V", "Rh", "Rh", "Rh", "V", "V", "Rh", "Rh", "Rh", "Rh", "V", "V", "V", "V", "B", "B", "B", "N", "B", "N", "N", "N", "N", "N", "B", "B", "N", "N", "N", "N", "B", "B", "B", "B", "N", "B", "B", "N", "N", "N", "B", "B", "B", "B", "N", "N", "N", "N", "B", "B", "B", "B", "N", "B", "N", "N", "B", "B", "N", "B", "N", "N", "B", "B", "N", "B", "B", "B", "N", "N", "N", "N", "N", "B", "N", "N", "N", "N", "N", "N", "B", "B", "B", "B", "B", "B", "N", "N", "N", "N", "N", "N", "B", "B", "B", "B", "B", "B", "N", "N", "N", "N", "N", "N", "B", "B", "B", "B", "B", "B", "N", "N", "N", "N", "N", "N", "B", "B", "B", "B", "B", "B", "N", "N", "N", "N", "N", "N", "B", "B", "B", "B", "B", "B", "N", "N", "N", "N", "N", "N", "B", "B", "B", "B", "B", "B", "B", "N", "N", "N", "B", "N", "N", "B", "B", "N", "B", "B", "N", "N", "B", "B", "N", "B", "N", "N", "B", "N", "B", "B", "B", "B", "N", "N", "B", "N", "N", "B", "B", "B", "N", "N", "N", "B", "B", "N", "B", "B", "B", "B", "N", "N", "N", "N", "B", "B", "N", "N", "N", "N", "N", "N", "B", "B", "B", "B", "V", "V", "V", "V", "Rh", "Rh", "Rh", "Rh", "V", "V", "Rh", "Rh", "Rh", "Rh", "V", "V", "V", "V", "V", "V", "Rh", "Rh", "Rh", "Rh", "V", "V", "V", "V", "Rh", "Rh", "Rh", "Rh", "V", "V", "V", "V", "Rh", "Rh", "Rh", "Rh"], "cartesian_positions_angstrom": [[-0.01, 4.35, -13.611], [-5.392, 2.826, -13.544], [-1.576, 6.473, -13.54], [0.001, 1.338, -13.515], [-3.836, 0.705, -13.501], [-3.823, 4.929, -13.43], [-2.25, 2.796, -13.402], [-6.03, 6.434, -13.409], [-1.712, 4.822, -11.665], [-5.907, 4.59, -11.652], [-5.678, 1.225, -11.614], [-1.96, 0.941, -11.593], [-0.16, 2.868, -11.494], [-7.477, 6.899, -11.423], [-3.93, 6.43, -11.298], [-3.659, 3.405, -11.228], [-1.302, 1.86, -9.558], [-1.306, 5.5, -9.547], [-6.357, 1.897, -9.554], [-7.654, 6.289, -9.542], [-6.359, 5.48, -9.54], [-0.008, 2.686, -9.552], [-5.055, 2.698, -9.543], [-2.609, 6.287, -9.535], [-2.59, 2.675, -9.532], [-5.069, 6.264, -9.526], [-3.835, 1.899, -9.392], [-3.829, 5.449, -9.376], [-1.279, 0.882, -8.336], [-1.281, 4.509, -8.332], [-6.379, 4.496, -8.342], [-6.381, 0.891, -8.334], [-0.001, 3.624, -8.328], [-7.659, 0.006, -8.31], [-2.553, 0.001, -8.308], [-5.111, -0.004, -8.307], [-3.834, 0.871, -8.295], [-2.542, 3.605, -8.28], [-5.112, 3.608, -8.283], [-3.827, 4.459, -8.249], [-7.66, 6.313, -7.03], [0.002, 2.71, -7.042], [-6.386, 5.407, -7.029], [-1.268, 1.795, -7.025], [-1.277, 5.418, -7.021], [-6.388, 1.801, -7.027], [-2.552, 6.318, -7.024], [-2.547, 2.692, -7.016], [-5.114, 2.696, -7.019], [-5.113, 6.309, -7.021], [-3.834, 1.804, -6.996], [-3.827, 5.415, -6.99], [-7.668, 3.605, -5.748], [-7.669, -0.005, -5.745], [-6.393, 4.51, -5.756], [-2.556, -0.001, -5.744], [-1.278, 4.51, -5.754], [-6.399, 0.902, -5.758], [-2.551, 3.6, -5.737], [-5.125, -0.004, -5.745], [-1.279, 0.896, -5.756], [-5.12, 3.6, -5.74], [-3.843, 0.894, -5.75], [-3.839, 4.504, -5.737], [-6.392, 5.413, -4.462], [-1.279, 5.418, -4.464], [-2.562, 6.324, -4.472], [-1.279, 1.8, -4.466], [-6.407, 1.804, -4.465], [-3.846, 1.798, -4.462], [-7.678, 2.72, -4.472], [-2.563, 2.705, -4.466], [-7.666, 6.323, -4.473], [-5.119, 6.324, -4.474], [-5.127, 2.711, -4.467], [-3.84, 5.415, -4.455], [-1.278, 4.517, -3.194], [-1.278, 0.903, -3.194], [-6.387, 4.517, -3.194], [-6.387, 0.903, -3.194], [-3.832, 4.517, -3.194], [-3.832, 0.903, -3.194], [0.0, 0.0, -3.194], [0.0, 3.613, -3.194], [-5.11, 0.0, -3.194], [-5.11, 3.613, -3.194], [-2.555, 0.0, -3.194], [-2.555, 3.613, -3.194], [0.0, 6.323, -1.916], [0.0, 2.71, -1.916], [-5.11, 6.323, -1.916], [-5.11, 2.71, -1.916], [-2.555, 6.323, -1.916], [-2.555, 2.71, -1.916], [-6.387, 1.807, -1.916], [-6.387, 5.42, -1.916], [-3.832, 1.807, -1.916], [-3.832, 5.42, -1.916], [-1.278, 1.807, -1.916], [-1.278, 5.42, -1.916], [-6.387, 0.903, -0.639], [-6.387, 4.517, -0.639], [-3.832, 0.903, -0.639], [-3.832, 4.517, -0.639], [-1.278, 0.903, -0.639], [-1.278, 4.517, -0.639], [-5.11, 3.613, -0.639], [-5.11, 7.227, -0.639], [-2.555, 3.613, -0.639], [-2.555, 7.227, -0.639], [0.0, 3.613, -0.639], [0.0, 7.227, -0.639], [-5.11, 2.71, 0.639], [-5.11, 6.323, 0.639], [-2.555, 2.71, 0.639], [-2.555, 6.323, 0.639], [-7.665, 2.71, 0.639], [-7.665, 6.323, 0.639], [-3.832, 5.42, 0.639], [-3.832, 1.807, 0.639], [-1.278, 5.42, 0.639], [-1.278, 1.807, 0.639], [-6.387, 5.42, 0.639], [-6.387, 1.807, 0.639], [-3.832, 4.517, 1.916], [-3.832, 0.903, 1.916], [-1.278, 4.517, 1.916], [-1.278, 0.903, 1.916], [-6.387, 4.517, 1.916], [-6.387, 0.903, 1.916], [-2.555, 0.0, 1.916], [-2.555, 3.613, 1.916], [0.0, 0.0, 1.916], [0.0, 3.613, 1.916], [-5.11, 0.0, 1.916], [-5.11, 3.613, 1.916], [-2.555, 6.323, 3.194], [-2.555, 2.71, 3.194], [0.0, 6.323, 3.194], [0.0, 2.71, 3.194], [-5.11, 6.323, 3.194], [-5.11, 2.71, 3.194], [-1.278, 1.807, 3.194], [-1.278, 5.42, 3.194], [-6.387, 1.807, 3.194], [-6.387, 5.42, 3.194], [-3.832, 1.807, 3.194], [-3.832, 5.42, 3.194], [-7.664, -0.001, 4.452], [-6.388, 0.901, 4.468], [-1.276, 4.519, 4.463], [-6.392, 4.516, 4.462], [-0.004, 3.607, 4.453], [-3.833, 0.894, 4.465], [-1.275, 0.902, 4.465], [-2.55, -0.0, 4.461], [-5.108, 3.61, 4.466], [-3.83, 4.52, 4.474], [-5.112, -0.004, 4.468], [-2.551, 3.612, 4.46], [-7.669, 6.314, 5.728], [-7.668, 2.706, 5.737], [-1.285, 5.416, 5.723], [-6.384, 5.412, 5.732], [-2.556, 6.318, 5.745], [-1.28, 1.802, 5.736], [-2.56, 2.704, 5.747], [-5.109, 6.313, 5.754], [-6.39, 1.801, 5.737], [-5.109, 2.695, 5.75], [-3.831, 1.794, 5.74], [-3.83, 5.42, 5.743], [-7.67, -0.001, 6.98], [-0.002, 3.613, 6.983], [-6.386, 4.505, 7.006], [-1.288, 4.51, 7.0], [-2.555, -0.003, 7.016], [-6.391, 0.898, 7.021], [-1.283, 0.896, 7.012], [-5.115, -0.001, 7.02], [-2.56, 3.606, 7.014], [-5.111, 3.606, 7.016], [-3.837, 0.895, 7.027], [-3.834, 4.518, 7.026], [-7.657, 6.274, 8.245], [-6.378, 5.409, 8.27], [-1.279, 5.416, 8.276], [-7.673, 2.694, 8.291], [-6.399, 1.812, 8.309], [-1.274, 1.803, 8.297], [-3.836, 1.811, 8.305], [-3.836, 5.425, 8.324], [-5.12, 6.308, 8.323], [-2.552, 2.692, 8.323], [-2.549, 6.303, 8.327], [-5.117, 2.688, 8.322], [-7.654, 0.03, 9.379], [-0.012, 3.718, 9.389], [-6.427, 4.488, 9.53], [-1.227, 0.849, 9.52], [-6.434, 0.868, 9.538], [-1.234, 4.516, 9.546], [-3.814, 0.874, 9.543], [-3.843, 4.487, 9.55], [-2.519, 0.059, 9.534], [-5.131, 0.076, 9.54], [-2.526, 3.696, 9.553], [-5.14, 3.664, 9.553], [-7.495, 5.241, 11.225], [-0.097, 1.007, 11.299], [-3.642, 1.518, 11.418], [-3.987, 4.689, 11.493], [-5.801, 2.758, 11.594], [-1.838, 3.049, 11.62], [-2.092, 6.407, 11.66], [-5.533, 6.644, 11.666], [-2.21, 1.034, 13.4], [-6.088, 4.62, 13.388], [0.005, 6.751, 13.436], [-0.006, 2.523, 13.509], [-3.836, 3.166, 13.522], [-3.849, 6.166, 13.629], [-5.402, 1.071, 13.535], [-1.558, 4.65, 13.549], [-4.145, 4.644, 15.541], [0.164, 4.645, 15.467], [-3.673, 1.041, 15.498], [-0.306, 1.031, 15.478], [-5.798, 6.649, 15.492], [-1.908, 6.271, 15.505], [-5.764, 2.662, 15.501], [-1.941, 3.031, 15.492], [-1.63, 4.644, 17.475], [-6.026, 4.645, 17.471], [-2.175, 1.03, 17.473], [-5.488, 1.031, 17.479], [-3.852, 6.23, 17.478], [-7.68, 6.684, 17.479], [-3.846, 3.045, 17.479], [-7.686, 2.595, 17.477], [0.158, 4.644, 19.484], [-4.136, 4.645, 19.416], [-0.304, 1.032, 19.475], [-3.678, 1.04, 19.456], [-1.912, 6.273, 19.452], [-5.798, 6.636, 19.465], [-1.942, 3.026, 19.462], [-5.767, 2.669, 19.454]]}, "structure_relaxed_in_r2scan": {"lattice_angstrom": [[0.0, 7.227, 0.0], [-7.665, 0.0, 0.0], [-3.841, 1.805, 34.852]], "species": ["Rh", "V", "V", "Rh", "Rh", "Rh", "V", "V", "Rh", "Rh", "Rh", "Rh", "V", "V", "V", "V", "B", "B", "B", "N", "B", "N", "N", "N", "N", "N", "B", "B", "N", "N", "N", "N", "B", "B", "B", "B", "N", "B", "B", "N", "N", "N", "B", "B", "B", "B", "N", "N", "N", "N", "B", "B", "B", "B", "N", "B", "N", "N", "B", "B", "N", "B", "N", "N", "B", "B", "N", "B", "B", "B", "N", "N", "N", "N", "N", "B", "N", "N", "N", "N", "N", "N", "B", "B", "B", "B", "B", "B", "N", "N", "N", "N", "N", "N", "B", "B", "B", "B", "B", "B", "N", "N", "N", "N", "N", "N", "B", "B", "B", "B", "B", "B", "N", "N", "N", "N", "N", "N", "B", "B", "B", "B", "B", "B", "N", "N", "N", "N", "N", "N", "B", "B", "B", "B", "B", "B", "N", "N", "N", "N", "N", "N", "B", "B", "B", "B", "B", "B", "B", "N", "N", "N", "B", "N", "N", "B", "B", "N", "B", "B", "N", "N", "B", "B", "N", "B", "N", "N", "B", "N", "B", "B", "B", "B", "N", "N", "B", "N", "N", "B", "B", "B", "N", "N", "N", "B", "B", "N", "B", "B", "B", "B", "N", "N", "N", "N", "B", "B", "N", "N", "N", "N", "N", "N", "B", "B", "B", "B", "V", "V", "V", "V", "Rh", "Rh", "Rh", "Rh", "V", "V", "Rh", "Rh", "Rh", "Rh", "V", "V", "V", "V", "V", "V", "Rh", "Rh", "Rh", "Rh", "V", "V", "V", "V", "Rh", "Rh", "Rh", "Rh", "V", "V", "V", "V", "Rh", "Rh", "Rh", "Rh"], "cartesian_positions_angstrom": [[0.004, 4.404, -13.586], [-5.407, 2.815, -13.505], [-1.614, 6.531, -13.46], [-0.013, 1.325, -13.45], [-3.847, 0.75, -13.522], [-3.836, 4.847, -13.506], [-2.233, 2.798, -13.366], [-5.998, 6.459, -13.381], [-1.798, 4.812, -11.688], [-5.818, 4.574, -11.643], [-5.684, 1.204, -11.581], [-2.017, 0.97, -11.558], [-0.134, 2.968, -11.476], [-7.545, 6.737, -11.455], [-3.943, 6.472, -11.326], [-3.704, 3.47, -11.197], [-1.306, 1.865, -9.546], [-1.313, 5.5, -9.581], [-6.375, 1.878, -9.553], [-7.653, 6.295, -9.55], [-6.353, 5.482, -9.556], [-0.012, 2.685, -9.545], [-5.058, 2.673, -9.557], [-2.606, 6.322, -9.531], [-2.612, 2.666, -9.539], [-5.069, 6.302, -9.517], [-3.84, 1.902, -9.329], [-3.832, 5.461, -9.414], [-1.279, 0.897, -8.329], [-1.284, 4.516, -8.342], [-6.379, 4.499, -8.332], [-6.387, 0.901, -8.332], [-0.006, 3.633, -8.331], [-7.663, 0.012, -8.334], [-2.554, 0.008, -8.312], [-5.112, 0.006, -8.311], [-3.834, 0.881, -8.274], [-2.547, 3.621, -8.292], [-5.108, 3.62, -8.298], [-3.826, 4.485, -8.267], [-7.665, 6.323, -7.041], [-0.0, 2.713, -7.037], [-6.387, 5.428, -7.032], [-1.273, 1.81, -7.028], [-1.278, 5.426, -7.038], [-6.391, 1.811, -7.03], [-2.55, 6.329, -7.02], [-2.548, 2.711, -7.014], [-5.114, 2.712, -7.015], [-5.108, 6.327, -7.017], [-3.832, 1.82, -6.988], [-3.828, 5.429, -6.995], [-7.668, 3.61, -5.755], [-7.673, -0.004, -5.757], [-6.397, 4.518, -5.756], [-2.553, -0.0, -5.744], [-1.276, 4.516, -5.761], [-6.401, 0.903, -5.754], [-2.555, 3.621, -5.746], [-5.122, 0.006, -5.748], [-1.28, 0.905, -5.752], [-5.121, 3.62, -5.744], [-3.835, 0.905, -5.742], [-3.839, 4.519, -5.736], [-6.387, 5.426, -4.474], [-1.272, 5.42, -4.476], [-2.55, 6.324, -4.47], [-1.277, 1.81, -4.469], [-6.386, 1.808, -4.471], [-3.829, 1.808, -4.463], [-7.663, 2.711, -4.473], [-2.555, 2.718, -4.475], [-7.663, 6.328, -4.474], [-5.108, 6.332, -4.474], [-5.106, 2.714, -4.474], [-3.832, 5.426, -4.461], [-1.278, 4.517, -3.194], [-1.278, 0.903, -3.194], [-6.387, 4.517, -3.194], [-6.387, 0.903, -3.194], [-3.832, 4.517, -3.194], [-3.832, 0.903, -3.194], [0.0, 0.0, -3.194], [0.0, 3.613, -3.194], [-5.11, 0.0, -3.194], [-5.11, 3.613, -3.194], [-2.555, 0.0, -3.194], [-2.555, 3.613, -3.194], [0.0, 6.323, -1.916], [0.0, 2.71, -1.916], [-5.11, 6.323, -1.916], [-5.11, 2.71, -1.916], [-2.555, 6.323, -1.916], [-2.555, 2.71, -1.916], [-6.387, 1.807, -1.916], [-6.387, 5.42, -1.916], [-3.832, 1.807, -1.916], [-3.832, 5.42, -1.916], [-1.278, 1.807, -1.916], [-1.278, 5.42, -1.916], [-6.387, 0.903, -0.639], [-6.387, 4.517, -0.639], [-3.832, 0.903, -0.639], [-3.832, 4.517, -0.639], [-1.278, 0.903, -0.639], [-1.278, 4.517, -0.639], [-5.11, 3.613, -0.639], [-5.11, 7.227, -0.639], [-2.555, 3.613, -0.639], [-2.555, 7.227, -0.639], [0.0, 3.613, -0.639], [0.0, 7.227, -0.639], [-5.11, 2.71, 0.639], [-5.11, 6.323, 0.639], [-2.555, 2.71, 0.639], [-2.555, 6.323, 0.639], [-7.665, 2.71, 0.639], [-7.665, 6.323, 0.639], [-3.832, 5.42, 0.639], [-3.832, 1.807, 0.639], [-1.278, 5.42, 0.639], [-1.278, 1.807, 0.639], [-6.387, 5.42, 0.639], [-6.387, 1.807, 0.639], [-3.832, 4.517, 1.916], [-3.832, 0.903, 1.916], [-1.278, 4.517, 1.916], [-1.278, 0.903, 1.916], [-6.387, 4.517, 1.916], [-6.387, 0.903, 1.916], [-2.555, 0.0, 1.916], [-2.555, 3.613, 1.916], [0.0, 0.0, 1.916], [0.0, 3.613, 1.916], [-5.11, 0.0, 1.916], [-5.11, 3.613, 1.916], [-2.555, 6.323, 3.194], [-2.555, 2.71, 3.194], [0.0, 6.323, 3.194], [0.0, 2.71, 3.194], [-5.11, 6.323, 3.194], [-5.11, 2.71, 3.194], [-1.278, 1.807, 3.194], [-1.278, 5.42, 3.194], [-6.387, 1.807, 3.194], [-6.387, 5.42, 3.194], [-3.832, 1.807, 3.194], [-3.832, 5.42, 3.194], [-7.664, 0.005, 4.466], [-6.384, 0.906, 4.47], [-1.28, 4.52, 4.471], [-6.386, 4.521, 4.472], [-0.0, 3.616, 4.464], [-3.831, 0.908, 4.475], [-1.279, 0.908, 4.471], [-2.557, 0.003, 4.474], [-5.107, 3.614, 4.472], [-3.832, 4.519, 4.475], [-5.105, 0.004, 4.473], [-2.557, 3.613, 4.473], [-7.663, 6.321, 5.739], [-7.666, 2.707, 5.74], [-1.281, 5.422, 5.744], [-6.377, 5.424, 5.743], [-2.554, 6.322, 5.756], [-1.286, 1.804, 5.75], [-2.561, 2.708, 5.756], [-5.1, 6.323, 5.757], [-6.381, 1.803, 5.747], [-5.106, 2.706, 5.753], [-3.833, 1.801, 5.759], [-3.827, 5.418, 5.755], [-7.665, 0.005, 7.0], [0.0, 3.623, 6.985], [-6.381, 4.516, 7.012], [-1.282, 4.516, 7.016], [-2.559, -0.0, 7.039], [-6.383, 0.903, 7.021], [-1.284, 0.899, 7.018], [-5.107, 0.004, 7.041], [-2.562, 3.617, 7.033], [-5.105, 3.615, 7.028], [-3.831, 0.904, 7.043], [-3.835, 4.523, 7.036], [-7.657, 6.289, 8.271], [-6.38, 5.423, 8.291], [-1.276, 5.424, 8.3], [-7.672, 2.689, 8.277], [-6.39, 1.811, 8.316], [-1.282, 1.807, 8.311], [-3.831, 1.818, 8.339], [-3.836, 5.436, 8.339], [-5.116, 6.316, 8.346], [-2.553, 2.707, 8.336], [-2.545, 6.305, 8.344], [-5.115, 2.702, 8.332], [-7.655, 0.036, 9.425], [-0.005, 3.716, 9.325], [-6.445, 4.475, 9.551], [-1.228, 0.882, 9.517], [-6.43, 0.905, 9.539], [-1.223, 4.478, 9.563], [-3.818, 0.876, 9.556], [-3.847, 4.49, 9.556], [-2.513, 0.065, 9.568], [-5.141, 0.076, 9.588], [-2.542, 3.686, 9.56], [-5.14, 3.669, 9.552], [-7.563, 5.338, 11.182], [-0.112, 1.01, 11.327], [-3.718, 1.335, 11.456], [-3.96, 4.76, 11.489], [-5.852, 2.777, 11.565], [-1.854, 3.005, 11.594], [-2.022, 6.391, 11.674], [-5.61, 6.609, 11.709], [-2.181, 1.033, 13.397], [-6.08, 4.595, 13.387], [-0.007, 6.646, 13.52], [-0.02, 2.536, 13.534], [-3.853, 3.125, 13.468], [-3.841, 6.188, 13.625], [-5.446, 1.105, 13.465], [-1.575, 4.613, 13.518], [-4.09, 4.648, 15.487], [0.151, 4.642, 15.463], [-3.681, 1.044, 15.464], [-0.256, 1.025, 15.425], [-5.77, 6.616, 15.485], [-1.917, 6.312, 15.499], [-5.756, 2.722, 15.467], [-1.958, 3.0, 15.471], [-1.67, 4.653, 17.435], [-6.031, 4.656, 17.435], [-2.188, 1.034, 17.437], [-5.519, 1.03, 17.437], [-3.85, 6.261, 17.437], [-7.674, 6.663, 17.439], [-3.854, 3.015, 17.438], [-7.679, 2.625, 17.435], [0.151, 4.648, 19.406], [-4.088, 4.656, 19.392], [-0.255, 1.03, 19.447], [-3.681, 1.047, 19.412], [-1.922, 6.315, 19.374], [-5.768, 6.615, 19.391], [-1.958, 3.001, 19.399], [-5.757, 2.728, 19.403]]}}, {"contact_face": "(001)", "contact_strains_percent": [5.1, -0.9], "area_angstrom2": 46.2, "formula": "B75N75Rh25V28", "electron_barrier_eV": 3.01, "hole_barrier_eV": 2.77, "interface_energy_J_per_m2": 3.43, "rough_electron_barriers_at_the_semiconductors_upper_and_lower_faces_from_the_field_in_its_middle_eV": [3.15, 2.87], "k_mesh": [4, 4, 1], "largest_force_eV_per_angstrom": 0.173, "relaxation_settled": true, "thickest_mixed_layer_angstrom": 0.0, "contact_atoms": 53, "contact_atoms_over_3.6_angstrom_from_the_semiconductors": 37, "structure_from_the_learned_potential": {"lattice_angstrom": [[-5.11, 3.613, 0.0], [-2.555, -7.227, 0.0], [1.287, 2.097, 35.251]], "species": ["Rh", "Rh", "Rh", "Rh", "Rh", "Rh", "V", "V", "V", "V", "V", "N", "N", "N", "B", "B", "N", "B", "N", "B", "B", "N", "B", "N", "N", "B", "B", "B", "N", "N", "B", "B", "N", "B", "N", "B", "N", "N", "B", "N", "B", "N", "N", "B", "N", "B", "N", "B", "B", "N", "B", "N", "N", "N", "N", "N", "B", "B", "B", "B", "B", "N", "N", "N", "N", "N", "B", "B", "B", "B", "B", "N", "N", "N", "N", "N", "B", "B", "B", "B", "B", "N", "N", "N", "N", "N", "B", "B", "B", "B", "B", "N", "N", "N", "N", "N", "B", "B", "B", "B", "B", "N", "N", "N", "N", "N", "B", "B", "B", "B", "B", "N", "N", "N", "N", "N", "B", "B", "B", "B", "B", "N", "N", "N", "N", "B", "N", "B", "B", "B", "B", "B", "B", "B", "B", "N", "B", "N", "N", "N", "N", "B", "N", "N", "N", "B", "B", "N", "B", "B", "N", "B", "B", "N", "B", "N", "B", "B", "N", "N", "N", "V", "V", "V", "V", "V", "Rh", "Rh", "Rh", "Rh", "Rh", "Rh", "Rh", "V", "V", "V", "V", "V", "V", "Rh", "Rh", "Rh", "Rh", "Rh", "Rh", "V", "V", "V", "V", "V", "V", "Rh", "Rh", "Rh", "Rh", "Rh", "Rh", "V", "V", "V", "V", "V", "V"], "cartesian_positions_angstrom": [[-4.499, 2.49, -12.0], [-3.25, 0.154, -11.942], [-3.222, -5.924, -11.822], [-2.01, -2.317, -11.594], [-4.446, -3.511, -11.536], [-5.794, -1.078, -11.479], [-6.438, -3.194, -10.131], [-5.043, 0.973, -10.056], [-1.317, -0.35, -10.103], [-3.758, -1.428, -9.972], [-2.683, 1.726, -9.957], [-1.342, 0.853, -8.33], [-3.812, -2.73, -8.311], [-1.243, -2.778, -8.293], [-5.121, -3.587, -8.304], [-2.586, -7.184, -8.259], [-3.845, 0.886, -8.253], [-2.592, -0.022, -8.253], [-6.412, -2.744, -8.257], [-5.095, 0.016, -8.167], [-2.541, -3.438, -8.105], [-2.566, -4.537, -7.082], [-3.862, -5.434, -7.065], [-5.13, 2.691, -7.03], [-5.121, -4.528, -7.052], [-1.269, -1.815, -7.005], [-6.394, -1.82, -7.042], [-3.848, 1.82, -7.006], [-2.558, -0.946, -7.008], [-5.102, -0.956, -7.019], [-3.822, -1.826, -6.985], [-2.564, -7.224, -5.737], [-3.845, -6.324, -5.77], [-5.12, -3.618, -5.742], [-3.836, 0.9, -5.746], [-2.563, -0.001, -5.74], [-1.281, -2.72, -5.744], [-6.398, -2.707, -5.756], [-2.554, -3.612, -5.714], [-3.833, -2.726, -5.734], [-5.109, -0.004, -5.719], [-5.11, 2.706, -4.474], [-5.116, -4.52, -4.477], [-3.838, -5.428, -4.472], [-2.551, -4.531, -4.473], [-3.834, 1.797, -4.462], [-2.555, -0.903, -4.48], [-6.381, -1.821, -4.463], [-1.277, -1.807, -4.461], [-5.116, -0.903, -4.461], [-3.838, -1.803, -4.453], [-3.832, -2.71, -3.194], [-3.832, 0.903, -3.194], [-1.278, -2.71, -3.194], [-3.832, -6.323, -3.194], [-6.387, -2.71, -3.194], [-2.555, 0.0, -3.194], [-5.11, -3.613, -3.194], [0.0, 0.0, -3.194], [-2.555, -3.613, -3.194], [-5.11, 0.0, -3.194], [-2.555, -0.903, -1.916], [-5.11, -4.517, -1.916], [-5.11, 2.71, -1.916], [-2.555, -4.517, -1.916], [-5.11, -0.903, -1.916], [-3.832, -5.42, -1.916], [-3.832, -1.807, -1.916], [-6.387, -1.807, -1.916], [-1.278, -1.807, -1.916], [-3.832, 1.807, -1.916], [-3.832, -6.323, -0.639], [-3.832, -2.71, -0.639], [-6.387, -2.71, -0.639], [-1.278, -2.71, -0.639], [-3.832, 0.903, -0.639], [-2.555, -3.613, -0.639], [-2.555, 0.0, -0.639], [-5.11, 0.0, -0.639], [-2.555, -7.227, -0.639], [-5.11, -3.613, -0.639], [-2.555, -4.517, 0.639], [-2.555, -0.903, 0.639], [-5.11, -0.903, 0.639], [-5.11, 2.71, 0.639], [-5.11, -4.517, 0.639], [-1.278, -1.807, 0.639], [-3.832, -5.42, 0.639], [-3.832, 1.807, 0.639], [-6.387, -1.807, 0.639], [-3.832, -1.807, 0.639], [-1.278, -2.71, 1.916], [-3.832, -6.323, 1.916], [-3.832, 0.903, 1.916], [-6.387, -2.71, 1.916], [-3.832, -2.71, 1.916], [-2.555, -7.227, 1.916], [-2.555, -3.613, 1.916], [-5.11, -3.613, 1.916], [-5.11, 0.0, 1.916], [-2.555, 0.0, 1.916], [-5.11, 2.71, 3.194], [-2.555, -4.517, 3.194], [-5.11, -4.517, 3.194], [-5.11, -0.903, 3.194], [-2.555, -0.903, 3.194], [-6.387, -1.807, 3.194], [-1.278, -1.807, 3.194], [-3.832, -1.807, 3.194], [-3.832, 1.807, 3.194], [-3.832, -5.42, 3.194], [-1.274, -2.705, 4.463], [-3.832, 0.911, 4.463], [-3.83, -6.309, 4.47], [-6.387, -2.701, 4.469], [-3.827, -2.705, 4.468], [-2.549, -3.611, 4.468], [-2.551, 0.011, 4.468], [-2.554, -7.217, 4.466], [-5.108, -3.604, 4.463], [-5.105, 0.007, 4.462], [-5.109, 2.712, 5.745], [-2.55, -0.903, 5.744], [-2.55, -4.515, 5.752], [-5.11, -0.904, 5.744], [-1.274, -1.812, 5.736], [-5.107, -4.511, 5.744], [-3.828, 1.811, 5.732], [-6.386, -1.806, 5.74], [-3.828, -1.804, 5.738], [-3.826, -5.413, 5.743], [-2.547, -0.002, 6.996], [-5.099, -0.01, 7.009], [-2.546, -3.616, 7.012], [-2.546, -7.228, 7.003], [-1.265, -2.723, 7.016], [-5.101, -3.612, 7.006], [-3.824, -2.71, 7.025], [-3.826, 0.896, 7.016], [-6.38, -2.711, 7.027], [-3.825, -6.326, 7.03], [-1.277, -1.813, 8.274], [-5.109, 2.673, 8.279], [-2.556, -0.93, 8.288], [-5.107, -4.523, 8.294], [-3.809, 1.806, 8.29], [-3.836, -1.812, 8.327], [-2.545, -4.53, 8.318], [-3.829, -5.407, 8.309], [-6.384, -1.809, 8.312], [-5.101, -0.91, 8.326], [-2.539, 0.068, 9.41], [-0.007, 0.006, 9.482], [-3.841, -2.751, 9.558], [-5.106, -3.564, 9.518], [-1.278, -2.694, 9.513], [-5.097, 0.093, 9.553], [-2.55, -3.57, 9.56], [-3.781, 0.911, 9.575], [-1.253, 0.861, 9.574], [-6.43, -2.774, 9.588], [-2.47, -5.503, 11.262], [-6.329, -4.295, 11.267], [-1.294, -2.145, 11.419], [-2.474, 0.764, 11.378], [-3.874, -3.344, 11.435], [-5.292, -0.933, 11.394], [-3.156, -1.355, 12.886], [-0.641, -0.17, 12.893], [-1.952, -3.835, 13.296], [-4.501, 1.022, 12.971], [-4.496, -5.006, 13.35], [-5.805, -2.651, 13.41], [-3.737, -2.964, 14.828], [-2.699, -5.86, 14.87], [-6.576, -4.63, 14.872], [-2.627, 0.242, 14.886], [-1.25, -1.857, 14.864], [-4.976, -0.597, 14.891], [-3.213, -1.392, 16.796], [-1.945, -3.836, 16.399], [-5.769, -2.608, 16.377], [-4.497, -4.994, 16.397], [-0.658, -0.222, 16.81], [-4.497, 0.999, 16.834], [-3.935, -3.359, 18.343], [-2.51, -5.482, 18.338], [-6.233, -4.194, 18.347], [-2.468, 0.67, 18.334], [-1.415, -2.266, 18.335], [-5.304, -1.05, 18.332], [-3.216, -1.386, 19.866], [-1.933, -3.836, 20.255], [-5.772, -2.612, 20.313], [-4.486, -5.003, 20.285], [-0.665, -0.218, 19.875], [-4.498, 0.995, 19.834], [-3.71, -2.967, 21.805], [-2.674, -5.829, 21.859], [-6.605, -4.657, 21.777], [-2.688, 0.271, 21.805], [-1.239, -1.898, 21.78], [-4.964, -0.592, 21.833]]}, "structure_relaxed_in_r2scan": {"lattice_angstrom": [[-5.11, 3.613, 0.0], [-2.555, -7.227, 0.0], [1.221, 2.012, 35.259]], "species": ["Rh", "Rh", "Rh", "Rh", "Rh", "Rh", "V", "V", "V", "V", "V", "N", "N", "N", "B", "B", "N", "B", "N", "B", "B", "N", "B", "N", "N", "B", "B", "B", "N", "N", "B", "B", "N", "B", "N", "B", "N", "N", "B", "N", "B", "N", "N", "B", "N", "B", "N", "B", "B", "N", "B", "N", "N", "N", "N", "N", "B", "B", "B", "B", "B", "N", "N", "N", "N", "N", "B", "B", "B", "B", "B", "N", "N", "N", "N", "N", "B", "B", "B", "B", "B", "N", "N", "N", "N", "N", "B", "B", "B", "B", "B", "N", "N", "N", "N", "N", "B", "B", "B", "B", "B", "N", "N", "N", "N", "N", "B", "B", "B", "B", "B", "N", "N", "N", "N", "N", "B", "B", "B", "B", "B", "N", "N", "N", "N", "B", "N", "B", "B", "B", "B", "B", "B", "B", "B", "N", "B", "N", "N", "N", "N", "B", "N", "N", "N", "B", "B", "N", "B", "B", "N", "B", "B", "N", "B", "N", "B", "B", "N", "N", "N", "V", "V", "V", "V", "V", "Rh", "Rh", "Rh", "Rh", "Rh", "Rh", "Rh", "V", "V", "V", "V", "V", "V", "Rh", "Rh", "Rh", "Rh", "Rh", "Rh", "V", "V", "V", "V", "V", "V", "Rh", "Rh", "Rh", "Rh", "Rh", "Rh", "V", "V", "V", "V", "V", "V"], "cartesian_positions_angstrom": [[-4.5, 2.548, -12.076], [-3.292, 0.197, -11.903], [-3.281, -5.917, -11.912], [-1.972, -2.243, -11.601], [-4.432, -3.467, -11.572], [-5.78, -1.019, -11.464], [-6.453, -3.181, -10.148], [-5.051, 1.152, -10.016], [-1.328, -0.257, -10.073], [-3.795, -1.483, -10.012], [-2.705, 1.839, -9.965], [-1.336, 0.858, -8.325], [-3.806, -2.712, -8.309], [-1.242, -2.755, -8.281], [-5.118, -3.579, -8.309], [-2.564, -7.166, -8.248], [-3.841, 0.926, -8.248], [-2.618, 0.01, -8.254], [-6.4, -2.721, -8.264], [-5.09, 0.024, -8.202], [-2.534, -3.412, -8.098], [-2.561, -4.515, -7.073], [-3.859, -5.414, -7.066], [-5.12, 2.714, -7.029], [-5.113, -4.514, -7.035], [-1.266, -1.794, -7.032], [-6.385, -1.8, -7.055], [-3.84, 1.836, -7.023], [-2.562, -0.922, -7.013], [-5.1, -0.933, -7.024], [-3.825, -1.808, -7.01], [-2.559, -7.221, -5.747], [-3.836, -6.322, -5.763], [-5.112, -3.617, -5.748], [-3.837, 0.904, -5.74], [-2.559, -0.001, -5.744], [-1.278, -2.715, -5.744], [-6.39, -2.71, -5.754], [-2.558, -3.608, -5.727], [-3.832, -2.718, -5.74], [-5.108, -0.001, -5.735], [-5.115, 2.711, -4.47], [-5.113, -4.521, -4.47], [-3.837, -5.424, -4.479], [-2.556, -4.522, -4.475], [-3.837, 1.806, -4.469], [-2.558, -0.907, -4.467], [-6.389, -1.814, -4.476], [-1.278, -1.807, -4.467], [-5.113, -0.907, -4.468], [-3.836, -1.809, -4.466], [-3.832, -2.71, -3.194], [-3.832, 0.903, -3.194], [-1.278, -2.71, -3.194], [-3.832, -6.323, -3.194], [-6.387, -2.71, -3.194], [-2.555, 0.0, -3.194], [-5.11, -3.613, -3.194], [0.0, 0.0, -3.194], [-2.555, -3.613, -3.194], [-5.11, 0.0, -3.194], [-2.555, -0.903, -1.916], [-5.11, -4.517, -1.916], [-5.11, 2.71, -1.916], [-2.555, -4.517, -1.916], [-5.11, -0.903, -1.916], [-3.832, -5.42, -1.916], [-3.832, -1.807, -1.916], [-6.387, -1.807, -1.916], [-1.278, -1.807, -1.916], [-3.832, 1.807, -1.916], [-3.832, -6.323, -0.639], [-3.832, -2.71, -0.639], [-6.387, -2.71, -0.639], [-1.278, -2.71, -0.639], [-3.832, 0.903, -0.639], [-2.555, -3.613, -0.639], [-2.555, 0.0, -0.639], [-5.11, 0.0, -0.639], [-2.555, -7.227, -0.639], [-5.11, -3.613, -0.639], [-2.555, -4.517, 0.639], [-2.555, -0.903, 0.639], [-5.11, -0.903, 0.639], [-5.11, 2.71, 0.639], [-5.11, -4.517, 0.639], [-1.278, -1.807, 0.639], [-3.832, -5.42, 0.639], [-3.832, 1.807, 0.639], [-6.387, -1.807, 0.639], [-3.832, -1.807, 0.639], [-1.278, -2.71, 1.916], [-3.832, -6.323, 1.916], [-3.832, 0.903, 1.916], [-6.387, -2.71, 1.916], [-3.832, -2.71, 1.916], [-2.555, -7.227, 1.916], [-2.555, -3.613, 1.916], [-5.11, -3.613, 1.916], [-5.11, 0.0, 1.916], [-2.555, 0.0, 1.916], [-5.11, 2.71, 3.194], [-2.555, -4.517, 3.194], [-5.11, -4.517, 3.194], [-5.11, -0.903, 3.194], [-2.555, -0.903, 3.194], [-6.387, -1.807, 3.194], [-1.278, -1.807, 3.194], [-3.832, -1.807, 3.194], [-3.832, 1.807, 3.194], [-3.832, -5.42, 3.194], [-1.276, -2.712, 4.465], [-3.83, 0.903, 4.468], [-3.83, -6.323, 4.467], [-6.386, -2.708, 4.474], [-3.831, -2.709, 4.471], [-2.555, -3.614, 4.471], [-2.552, 0.0, 4.468], [-2.553, -7.227, 4.472], [-5.109, -3.612, 4.47], [-5.108, -0.0, 4.471], [-5.107, 2.711, 5.747], [-2.552, -0.905, 5.74], [-2.556, -4.519, 5.748], [-5.105, -0.907, 5.748], [-1.275, -1.81, 5.74], [-5.109, -4.514, 5.746], [-3.831, 1.807, 5.747], [-6.385, -1.803, 5.753], [-3.829, -1.809, 5.751], [-3.833, -5.42, 5.746], [-2.558, 0.004, 7.004], [-5.107, -0.0, 7.027], [-2.546, -3.612, 7.026], [-2.553, -7.218, 7.017], [-1.272, -2.712, 7.008], [-5.101, -3.61, 7.022], [-3.826, -2.711, 7.026], [-3.831, 0.903, 7.019], [-6.38, -2.71, 7.031], [-3.834, -6.322, 7.02], [-1.275, -1.8, 8.283], [-5.11, 2.694, 8.288], [-2.551, -0.916, 8.28], [-5.104, -4.522, 8.302], [-3.816, 1.814, 8.316], [-3.836, -1.797, 8.324], [-2.545, -4.534, 8.319], [-3.828, -5.406, 8.32], [-6.382, -1.794, 8.313], [-5.104, -0.906, 8.325], [-2.536, 0.045, 9.43], [-0.032, 0.03, 9.483], [-3.841, -2.75, 9.53], [-5.1, -3.561, 9.508], [-1.279, -2.691, 9.501], [-5.098, 0.089, 9.581], [-2.549, -3.56, 9.554], [-3.792, 0.91, 9.567], [-1.26, 0.89, 9.572], [-6.426, -2.763, 9.597], [-2.622, -5.564, 11.275], [-6.37, -4.164, 11.278], [-1.466, -2.207, 11.383], [-2.633, 0.666, 11.39], [-3.888, -3.312, 11.433], [-5.394, -1.118, 11.308], [-3.286, -1.37, 12.934], [-0.766, -0.237, 12.897], [-2.037, -3.882, 13.281], [-4.624, 0.981, 12.833], [-4.577, -5.031, 13.306], [-5.937, -2.697, 13.488], [-3.806, -2.979, 14.796], [-2.83, -5.93, 14.873], [-6.7, -4.751, 14.835], [-2.742, 0.21, 14.852], [-1.353, -1.896, 14.849], [-5.067, -0.567, 14.862], [-3.323, -1.421, 16.781], [-2.047, -3.879, 16.399], [-5.864, -2.645, 16.354], [-4.608, -5.027, 16.399], [-0.753, -0.268, 16.777], [-4.598, 0.961, 16.857], [-4.017, -3.405, 18.326], [-2.616, -5.516, 18.324], [-6.342, -4.164, 18.332], [-2.537, 0.647, 18.317], [-1.538, -2.32, 18.323], [-5.407, -1.134, 18.318], [-3.328, -1.412, 19.856], [-2.018, -3.869, 20.225], [-5.875, -2.645, 20.314], [-4.583, -5.03, 20.252], [-0.764, -0.266, 19.858], [-4.589, 0.966, 19.797], [-3.79, -2.97, 21.772], [-2.817, -5.91, 21.844], [-6.691, -4.742, 21.757], [-2.745, 0.218, 21.8], [-1.342, -1.906, 21.777], [-5.064, -0.539, 21.841]]}}, {"contact_face": "(001)", "contact_strains_percent": [-0.3, -6.0], "area_angstrom2": 55.4, "formula": "B96N96Rh24V32", "electron_barrier_eV": 2.99, "hole_barrier_eV": 2.79, "interface_energy_J_per_m2": 2.89, "k_mesh": [6, 4, 1], "largest_force_eV_per_angstrom": 0.309, "relaxation_settled": true, "thickest_mixed_layer_angstrom": 0.0, "contact_atoms": 56, "contact_atoms_over_3.6_angstrom_from_the_semiconductors": 40, "structure_from_the_learned_potential": {"lattice_angstrom": [[5.11, 0.0, 0.0], [0.0, 10.84, 0.0], [-1.28, 1.821, 33.925]], "species": ["Rh", "Rh", "Rh", "Rh", "Rh", "Rh", "Rh", "Rh", "V", "V", "V", "V", "V", "V", "V", "V", "N", "N", "N", "N", "B", "B", "B", "B", "B", "B", "N", "N", "N", "N", "B", "B", "N", "B", "B", "N", "B", "B", "N", "N", "N", "B", "B", "N", "N", "N", "B", "N", "B", "N", "B", "B", "B", "B", "B", "N", "B", "N", "N", "N", "B", "B", "N", "N", "B", "B", "B", "N", "B", "N", "B", "N", "N", "B", "N", "N", "N", "N", "N", "N", "N", "N", "B", "B", "B", "B", "B", "B", "N", "N", "N", "N", "N", "N", "B", "B", "B", "B", "B", "B", "N", "N", "N", "N", "N", "N", "B", "B", "B", "B", "B", "B", "N", "N", "N", "N", "N", "N", "B", "B", "B", "B", "B", "B", "N", "N", "N", "N", "N", "N", "B", "B", "B", "B", "B", "B", "N", "N", "N", "N", "N", "N", "B", "B", "B", "B", "B", "B", "N", "N", "N", "B", "N", "B", "N", "B", "B", "N", "B", "B", "N", "N", "B", "B", "N", "N", "N", "B", "B", "N", "B", "B", "B", "B", "N", "B", "B", "N", "N", "N", "B", "N", "B", "N", "N", "N", "B", "B", "B", "N", "B", "N", "B", "B", "N", "N", "N", "N", "B", "B", "B", "B", "B", "B", "N", "N", "N", "N", "V", "V", "V", "V", "V", "V", "V", "V", "Rh", "Rh", "Rh", "Rh", "Rh", "Rh", "Rh", "Rh", "V", "V", "V", "V", "V", "V", "V", "V", "Rh", "Rh", "Rh", "Rh", "Rh", "Rh", "Rh", "Rh", "V", "V", "V", "V", "V", "V", "V", "V"], "cartesian_positions_angstrom": [[3.836, 8.464, -13.36], [1.281, 8.464, -13.359], [3.834, 3.098, -13.089], [1.279, 3.098, -13.089], [3.834, 0.351, -13.148], [1.279, 0.351, -13.148], [1.282, 5.754, -13.112], [3.838, 5.754, -13.112], [2.555, 9.686, -11.442], [5.11, 9.69, -11.443], [2.56, 7.182, -11.419], [5.114, 7.186, -11.418], [5.111, 1.744, -11.359], [2.556, 1.742, -11.359], [5.113, 4.445, -11.158], [2.558, 4.442, -11.158], [2.558, 6.194, -9.628], [5.115, 6.189, -9.631], [5.106, 2.768, -9.56], [2.556, 2.773, -9.562], [1.272, 9.086, -9.532], [3.835, 9.086, -9.534], [1.278, 1.923, -9.508], [3.83, 1.918, -9.509], [1.284, 5.362, -9.495], [3.835, 5.364, -9.495], [2.553, 9.906, -9.506], [5.108, 9.918, -9.508], [1.275, 8.065, -8.35], [3.839, 8.069, -8.35], [2.56, 7.19, -8.319], [5.11, 7.178, -8.319], [3.834, 0.92, -8.305], [2.555, 0.027, -8.305], [5.11, 0.029, -8.305], [1.274, 0.917, -8.31], [2.557, 3.624, -8.245], [5.113, 3.622, -8.244], [1.278, 4.494, -8.23], [3.836, 4.494, -8.23], [2.554, 9.926, -7.027], [3.834, 9.022, -7.026], [1.27, 9.025, -7.024], [5.103, 9.933, -7.033], [5.108, 6.317, -7.02], [2.557, 6.319, -7.022], [3.832, 1.798, -6.994], [2.556, 2.7, -6.998], [1.278, 1.798, -6.999], [5.108, 2.7, -6.995], [3.834, 5.413, -6.979], [1.278, 5.416, -6.979], [-0.005, 7.225, -5.739], [5.105, -0.012, -5.736], [2.555, 7.23, -5.74], [3.831, 8.129, -5.757], [2.556, -0.011, -5.736], [1.272, 8.123, -5.754], [1.276, 0.884, -5.743], [3.829, 0.889, -5.742], [2.557, 3.612, -5.722], [0.002, 3.614, -5.714], [1.281, 4.512, -5.72], [3.83, 4.511, -5.721], [3.831, 9.033, -4.463], [1.279, 9.036, -4.464], [1.279, 1.801, -4.46], [0.0, 6.332, -4.465], [3.834, 1.806, -4.46], [5.108, 9.935, -4.466], [1.281, 5.431, -4.455], [2.555, 9.937, -4.469], [2.559, 6.333, -4.469], [3.835, 5.426, -4.455], [2.554, 2.71, -4.466], [5.112, 2.707, -4.46], [3.832, 4.517, -3.194], [3.832, 8.13, -3.194], [3.832, 0.903, -3.194], [1.278, 4.517, -3.194], [1.278, 8.13, -3.194], [1.278, 0.903, -3.194], [0.0, 7.227, -3.194], [0.0, 0.0, -3.194], [0.0, 3.613, -3.194], [2.555, 7.227, -3.194], [2.555, 0.0, -3.194], [2.555, 3.613, -3.194], [0.0, 6.323, -1.916], [0.0, 9.936, -1.916], [0.0, 2.71, -1.916], [2.555, 6.323, -1.916], [2.555, 9.936, -1.916], [2.555, 2.71, -1.916], [1.278, 9.033, -1.916], [1.278, 1.807, -1.916], [1.278, 5.42, -1.916], [3.832, 9.033, -1.916], [3.832, 1.807, -1.916], [3.832, 5.42, -1.916], [1.278, 8.13, -0.639], [1.278, 0.903, -0.639], [1.278, 4.517, -0.639], [3.832, 8.13, -0.639], [3.832, 0.903, -0.639], [3.832, 4.517, -0.639], [2.555, 0.0, -0.639], [2.555, 3.613, -0.639], [2.555, 7.227, -0.639], [5.11, 0.0, -0.639], [5.11, 3.613, -0.639], [5.11, 7.227, -0.639], [2.555, 9.936, 0.639], [2.555, 2.71, 0.639], [2.555, 6.323, 0.639], [0.0, 9.936, 0.639], [0.0, 2.71, 0.639], [0.0, 6.323, 0.639], [3.832, 1.807, 0.639], [3.832, 5.42, 0.639], [3.832, 9.033, 0.639], [1.278, 1.807, 0.639], [1.278, 5.42, 0.639], [1.278, 9.033, 0.639], [3.832, 0.903, 1.916], [3.832, 4.517, 1.916], [3.832, 8.13, 1.916], [1.278, 0.903, 1.916], [1.278, 4.517, 1.916], [1.278, 8.13, 1.916], [0.0, 3.613, 1.916], [0.0, 7.227, 1.916], [0.0, 0.0, 1.916], [2.555, 3.613, 1.916], [2.555, 7.227, 1.916], [2.555, 0.0, 1.916], [0.0, 2.71, 3.194], [0.0, 6.323, 3.194], [0.0, 9.936, 3.194], [2.555, 2.71, 3.194], [2.555, 6.323, 3.194], [2.555, 9.936, 3.194], [1.278, 5.42, 3.194], [1.278, 9.033, 3.194], [1.278, 1.807, 3.194], [3.832, 5.42, 3.194], [3.832, 9.033, 3.194], [3.832, 1.807, 3.194], [3.832, 4.515, 4.466], [1.276, 4.514, 4.465], [3.834, 8.138, 4.47], [2.555, 7.232, 4.456], [3.83, 0.906, 4.472], [5.112, 7.231, 4.459], [1.277, 8.14, 4.468], [0.0, 3.609, 4.459], [0.002, 0.005, 4.464], [1.28, 0.905, 4.468], [2.554, 3.609, 4.459], [2.555, 0.0, 4.466], [2.553, 6.326, 5.73], [5.11, 6.318, 5.725], [3.832, 5.426, 5.72], [1.279, 5.422, 5.72], [5.108, 2.698, 5.745], [2.555, 2.697, 5.741], [0.001, 9.938, 5.757], [3.833, 9.043, 5.737], [1.279, 9.04, 5.738], [2.554, 9.937, 5.757], [3.832, 1.797, 5.744], [1.278, 1.801, 5.735], [0.003, 7.228, 6.976], [2.556, 7.23, 6.984], [1.279, 4.512, 6.999], [5.11, 3.616, 6.998], [2.554, 3.613, 6.991], [3.828, 4.512, 6.997], [3.835, 8.13, 7.014], [1.278, 8.131, 7.017], [5.111, -0.001, 7.027], [1.278, 0.903, 7.029], [2.55, -0.007, 7.027], [3.826, 0.896, 7.036], [0.001, 6.31, 8.225], [2.555, 6.309, 8.229], [3.834, 5.437, 8.245], [1.279, 5.438, 8.243], [3.828, 1.846, 8.305], [2.556, 2.744, 8.303], [1.28, 1.852, 8.298], [-0.003, 2.735, 8.309], [1.29, 8.999, 8.314], [3.841, 8.996, 8.316], [0.009, 9.879, 8.347], [2.566, 9.883, 8.352], [3.834, 0.889, 9.503], [1.277, 0.89, 9.498], [0.0, 7.182, 9.488], [2.564, 7.182, 9.49], [2.556, 3.739, 9.509], [-0.006, 3.736, 9.51], [-0.001, 0.062, 9.526], [2.557, 0.066, 9.528], [3.83, 4.589, 9.564], [1.272, 4.581, 9.558], [1.282, 8.005, 9.624], [3.836, 8.013, 9.63], [1.281, 6.26, 11.151], [3.836, 6.267, 11.154], [1.278, 3.557, 11.36], [3.833, 3.561, 11.362], [3.842, 9.026, 11.414], [1.287, 9.016, 11.414], [3.83, 0.687, 11.44], [1.275, 0.679, 11.44], [2.562, 7.58, 13.105], [0.007, 7.58, 13.106], [2.557, 4.924, 13.087], [0.002, 4.924, 13.087], [2.556, 2.176, 13.168], [0.001, 2.176, 13.168], [2.56, 10.291, 13.369], [0.006, 10.291, 13.37], [1.278, 3.597, 15.028], [1.279, 0.877, 15.125], [1.281, 8.836, 15.104], [1.28, 6.198, 15.053], [3.833, 3.597, 15.028], [3.834, 0.877, 15.125], [3.836, 8.836, 15.104], [3.835, 6.198, 15.053], [2.558, 4.868, 16.966], [2.557, 2.199, 16.963], [2.559, 10.292, 16.961], [2.559, 7.555, 16.967], [0.003, 4.868, 16.966], [0.002, 2.199, 16.963], [0.004, 10.292, 16.961], [0.004, 7.555, 16.967], [1.276, 3.584, 18.901], [1.277, 0.876, 18.804], [1.279, 8.847, 18.819], [1.278, 6.192, 18.872], [3.831, 3.584, 18.901], [3.832, 0.876, 18.805], [3.834, 8.847, 18.819], [3.833, 6.192, 18.872]]}, "structure_relaxed_in_r2scan": {"lattice_angstrom": [[5.11, 0.0, 0.0], [0.0, 10.84, 0.0], [-1.276, 1.776, 33.879]], "species": ["Rh", "Rh", "Rh", "Rh", "Rh", "Rh", "Rh", "Rh", "V", "V", "V", "V", "V", "V", "V", "V", "N", "N", "N", "N", "B", "B", "B", "B", "B", "B", "N", "N", "N", "N", "B", "B", "N", "B", "B", "N", "B", "B", "N", "N", "N", "B", "B", "N", "N", "N", "B", "N", "B", "N", "B", "B", "B", "B", "B", "N", "B", "N", "N", "N", "B", "B", "N", "N", "B", "B", "B", "N", "B", "N", "B", "N", "N", "B", "N", "N", "N", "N", "N", "N", "N", "N", "B", "B", "B", "B", "B", "B", "N", "N", "N", "N", "N", "N", "B", "B", "B", "B", "B", "B", "N", "N", "N", "N", "N", "N", "B", "B", "B", "B", "B", "B", "N", "N", "N", "N", "N", "N", "B", "B", "B", "B", "B", "B", "N", "N", "N", "N", "N", "N", "B", "B", "B", "B", "B", "B", "N", "N", "N", "N", "N", "N", "B", "B", "B", "B", "B", "B", "N", "N", "N", "B", "N", "B", "N", "B", "B", "N", "B", "B", "N", "N", "B", "B", "N", "N", "N", "B", "B", "N", "B", "B", "B", "B", "N", "B", "B", "N", "N", "N", "B", "N", "B", "N", "N", "N", "B", "B", "B", "N", "B", "N", "B", "B", "N", "N", "N", "N", "B", "B", "B", "B", "B", "B", "N", "N", "N", "N", "V", "V", "V", "V", "V", "V", "V", "V", "Rh", "Rh", "Rh", "Rh", "Rh", "Rh", "Rh", "Rh", "V", "V", "V", "V", "V", "V", "V", "V", "Rh", "Rh", "Rh", "Rh", "Rh", "Rh", "Rh", "Rh", "V", "V", "V", "V", "V", "V", "V", "V"], "cartesian_positions_angstrom": [[3.832, 8.611, -13.331], [1.278, 8.611, -13.331], [3.832, 3.237, -13.066], [1.277, 3.237, -13.065], [3.832, 0.495, -13.231], [1.277, 0.495, -13.231], [1.277, 5.897, -13.07], [3.832, 5.897, -13.07], [2.555, 9.901, -11.403], [5.11, 9.901, -11.403], [2.555, 7.372, -11.385], [5.11, 7.372, -11.384], [5.11, 1.815, -11.404], [2.555, 1.814, -11.404], [5.11, 4.589, -11.187], [2.555, 4.589, -11.187], [2.555, 6.232, -9.634], [5.11, 6.233, -9.632], [5.11, 2.775, -9.6], [2.554, 2.773, -9.598], [1.278, 9.07, -9.542], [3.832, 9.07, -9.541], [1.276, 1.925, -9.53], [3.833, 1.925, -9.53], [1.278, 5.425, -9.498], [3.832, 5.425, -9.499], [2.554, 9.918, -9.481], [5.11, 9.917, -9.48], [1.28, 8.076, -8.33], [3.829, 8.075, -8.329], [2.554, 7.198, -8.311], [5.11, 7.205, -8.311], [3.83, 0.936, -8.318], [2.555, 0.038, -8.317], [5.11, 0.04, -8.315], [1.28, 0.935, -8.318], [2.554, 3.636, -8.287], [5.11, 3.631, -8.285], [1.275, 4.516, -8.259], [3.834, 4.516, -8.26], [2.555, 9.939, -7.03], [3.835, 9.039, -7.034], [1.278, 9.036, -7.035], [5.114, 9.943, -7.024], [5.111, 6.311, -7.028], [2.554, 6.314, -7.021], [3.832, 1.815, -7.021], [2.553, 2.713, -7.024], [1.277, 1.813, -7.022], [5.111, 2.714, -7.018], [3.832, 5.417, -6.995], [1.278, 5.417, -6.994], [0.002, 7.23, -5.754], [5.111, -0.0, -5.744], [2.555, 7.23, -5.747], [3.834, 8.132, -5.755], [2.553, -0.001, -5.752], [1.278, 8.133, -5.756], [1.276, 0.905, -5.749], [3.833, 0.904, -5.748], [2.553, 3.614, -5.743], [-0.0, 3.614, -5.738], [1.276, 4.52, -5.728], [3.831, 4.52, -5.726], [3.832, 9.035, -4.47], [1.277, 9.034, -4.471], [1.279, 1.807, -4.468], [0.003, 6.33, -4.474], [3.83, 1.807, -4.468], [5.11, 9.934, -4.469], [1.278, 5.425, -4.46], [2.554, 9.937, -4.473], [2.556, 6.325, -4.47], [3.836, 5.427, -4.458], [2.555, 2.713, -4.472], [5.109, 2.708, -4.47], [3.832, 4.517, -3.194], [3.832, 8.13, -3.194], [3.832, 0.903, -3.194], [1.278, 4.517, -3.194], [1.278, 8.13, -3.194], [1.278, 0.903, -3.194], [0.0, 7.227, -3.194], [0.0, 0.0, -3.194], [0.0, 3.613, -3.194], [2.555, 7.227, -3.194], [2.555, 0.0, -3.194], [2.555, 3.613, -3.194], [0.0, 6.323, -1.916], [0.0, 9.936, -1.916], [0.0, 2.71, -1.916], [2.555, 6.323, -1.916], [2.555, 9.936, -1.916], [2.555, 2.71, -1.916], [1.278, 9.033, -1.916], [1.278, 1.807, -1.916], [1.278, 5.42, -1.916], [3.832, 9.033, -1.916], [3.832, 1.807, -1.916], [3.832, 5.42, -1.916], [1.278, 8.13, -0.639], [1.278, 0.903, -0.639], [1.278, 4.517, -0.639], [3.832, 8.13, -0.639], [3.832, 0.903, -0.639], [3.832, 4.517, -0.639], [2.555, 0.0, -0.639], [2.555, 3.613, -0.639], [2.555, 7.227, -0.639], [5.11, 0.0, -0.639], [5.11, 3.613, -0.639], [5.11, 7.227, -0.639], [2.555, 9.936, 0.639], [2.555, 2.71, 0.639], [2.555, 6.323, 0.639], [0.0, 9.936, 0.639], [0.0, 2.71, 0.639], [0.0, 6.323, 0.639], [3.832, 1.807, 0.639], [3.832, 5.42, 0.639], [3.832, 9.033, 0.639], [1.278, 1.807, 0.639], [1.278, 5.42, 0.639], [1.278, 9.033, 0.639], [3.832, 0.903, 1.916], [3.832, 4.517, 1.916], [3.832, 8.13, 1.916], [1.278, 0.903, 1.916], [1.278, 4.517, 1.916], [1.278, 8.13, 1.916], [0.0, 3.613, 1.916], [0.0, 7.227, 1.916], [0.0, 0.0, 1.916], [2.555, 3.613, 1.916], [2.555, 7.227, 1.916], [2.555, 0.0, 1.916], [0.0, 2.71, 3.194], [0.0, 6.323, 3.194], [0.0, 9.936, 3.194], [2.555, 2.71, 3.194], [2.555, 6.323, 3.194], [2.555, 9.936, 3.194], [1.278, 5.42, 3.194], [1.278, 9.033, 3.194], [1.278, 1.807, 3.194], [3.832, 5.42, 3.194], [3.832, 9.033, 3.194], [3.832, 1.807, 3.194], [3.834, 4.51, 4.465], [1.278, 4.511, 4.466], [3.831, 8.127, 4.465], [2.554, 7.225, 4.464], [3.833, 0.901, 4.47], [5.11, 7.226, 4.464], [1.278, 8.129, 4.468], [0.001, 3.607, 4.472], [0.0, -0.001, 4.473], [1.279, 0.9, 4.471], [2.556, 3.609, 4.471], [2.557, -0.001, 4.472], [2.556, 6.32, 5.733], [5.111, 6.32, 5.732], [3.834, 5.414, 5.736], [1.278, 5.414, 5.737], [5.112, 2.703, 5.751], [2.558, 2.703, 5.748], [-0.0, 9.932, 5.754], [3.833, 9.029, 5.745], [1.278, 9.031, 5.749], [2.556, 9.933, 5.754], [3.836, 1.798, 5.752], [1.28, 1.799, 5.752], [-0.001, 7.22, 6.997], [2.556, 7.223, 6.998], [1.279, 4.516, 7.02], [5.11, 3.617, 7.021], [2.559, 3.617, 7.02], [3.835, 4.519, 7.019], [3.834, 8.119, 7.024], [1.276, 8.117, 7.025], [5.112, -0.005, 7.034], [1.278, 0.902, 7.034], [2.557, -0.002, 7.034], [3.836, 0.901, 7.034], [0.001, 6.316, 8.258], [2.555, 6.314, 8.258], [3.834, 5.434, 8.286], [1.278, 5.432, 8.287], [3.833, 1.844, 8.32], [2.555, 2.74, 8.317], [1.279, 1.841, 8.323], [0.002, 2.739, 8.317], [1.275, 9.002, 8.315], [3.831, 9.002, 8.314], [-0.002, 9.876, 8.33], [2.554, 9.875, 8.328], [3.833, 0.874, 9.481], [1.279, 0.874, 9.483], [0.002, 7.219, 9.5], [2.555, 7.22, 9.499], [2.555, 3.724, 9.532], [0.001, 3.724, 9.532], [0.002, 0.027, 9.542], [2.556, 0.026, 9.542], [3.833, 4.572, 9.599], [1.278, 4.573, 9.601], [1.278, 8.027, 9.634], [3.834, 8.026, 9.633], [1.278, 6.374, 11.186], [3.833, 6.374, 11.186], [1.278, 3.601, 11.403], [3.833, 3.601, 11.403], [3.833, 9.154, 11.388], [1.278, 9.154, 11.388], [3.834, 0.839, 11.406], [1.279, 0.838, 11.406], [2.555, 7.679, 13.073], [0.0, 7.679, 13.073], [2.556, 5.02, 13.064], [0.0, 5.02, 13.064], [2.556, 2.278, 13.225], [0.001, 2.278, 13.225], [2.556, 10.393, 13.335], [0.0, 10.393, 13.335], [1.278, 3.723, 15.026], [1.278, 0.945, 15.108], [1.278, 8.933, 15.051], [1.278, 6.311, 15.018], [3.833, 3.723, 15.026], [3.833, 0.945, 15.108], [3.833, 8.933, 15.051], [3.833, 6.311, 15.018], [2.556, 4.988, 16.94], [2.556, 2.296, 16.941], [2.556, 10.376, 16.939], [2.556, 7.66, 16.939], [0.0, 4.988, 16.94], [0.001, 2.296, 16.941], [0.001, 10.376, 16.939], [0.001, 7.66, 16.94], [1.278, 3.722, 18.852], [1.279, 0.937, 18.77], [1.278, 8.93, 18.83], [1.278, 6.311, 18.863], [3.833, 3.722, 18.852], [3.834, 0.937, 18.77], [3.834, 8.93, 18.83], [3.833, 6.31, 18.862]]}}], "notes_on_the_results": {"notes": ["the search could add or remove atoms at the chemical potentials given, as if from a reservoir, and the interface energy includes what that gained; had the two crystals been their only source, with pure elements left over, the same cells would give 3.51 J/m², or less if those elements reacted in turn"]}, "run_times": ["structure search with the learned potential PET-MAD, 6 runs (113 to 248 atoms): 501 to 1,735 s each on 16 vCPUs (AMD EPYC, Intel Xeon).", "r²SCAN relaxation in our DFT code, 3 runs (203 to 248 atoms): 288 to 987 s each on 16 vCPUs (AMD EPYC).", "r²SCAN single point in our DFT code (248 atoms): 1,530 s on 16 vCPUs (AMD EPYC).", "r²SCAN single point in our DFT code, 2 runs (203 to 248 atoms): 166 to 299 s each on 16 vCPUs (AMD EPYC)."]}